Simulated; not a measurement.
{"formula": "BaCa3Pd8", "space_group": "P3m1", "property": "orbital make-up of the electronic states", "method": {"name": "r²SCAN, with Löwdin's projections of the states", "program": "our DFT code", "known_error": "In our tests on 61 crystals, our DFT code and VASP agreed within 0.05 eV on a centre and 1 point on a share nine times in ten, but another choice of orbitals often changes a share by 10 to 60% of itself, and typically moves a centre by 0.1 eV, or by 0.3 for an early metal's d and 0.7 for a metal's p."}, "notes": ["Our DFT code projects the states on free atoms' orbitals, made orthogonal by Löwdin's method, and our own script averages over energy, so counts and shares are approximate.", "A shell's centre is the mean energy of the middle 80% of its filled states, over all its element's atoms, and its marks are the means around their 10% and 90% points. Its count includes its share of the bonds, so a formally empty shell has one too.", "Energies are from the Fermi level, and states are counted down to −12 eV, or −17 for Ba 5p. A shell may have gaps between its marks, so its centre is a mean and needn't be a level. Weight in a distant band can pull a mark far out, and the centre too.", "Densities of states are of both spins, and are converged to about 5%, except beside narrow peaks and in dips. Those at the Fermi level are averaged over about 0.1 eV, so beside a steep edge they take in its tail.", "The rest of the states lies in shells that aren't named, such as most elements' outer s, or in no orbital, as between the atoms. Most metals' empty p shells aren't projected on, so their neighbours' counts and shares take in part of that weight.", "The empty d shells of Ba and Ca are projected on for the shares, and not for the counts.", "The d shells of Ba and Ca are wide enough to take in part of the neighbours' states, so their weight at the Fermi level can be too high.", "These states are calculated without spin–orbit coupling, which would split Ba 5p."], "values": {"filled_shells": {"Ba 5p": {"electrons_per_atom": 5.9, "centre_eV": -13.48, "lower_mark_eV": -13.5, "upper_mark_eV": -12.1}, "Pd 4d": {"electrons_per_atom": 9.5, "centre_eV": -2.68, "lower_mark_eV": -4.1, "upper_mark_eV": -1.1}}, "states_at_the_fermi_level_per_eV_per_atom": 0.26, "mean_states_per_eV_per_atom_in_ranges_from_the_fermi_level": {"−1.5 to 0 eV": 0.81, "−0.3 to 0 eV": 0.22, "0 to 0.3 eV": 0.36, "0 to 1.5 eV": 0.4}, "shares_at_the_fermi_level_percent": {"Pd 4d": 50, "Ca 3d": 10, "Ba 5d": 6, "the rest": 33}, "states_at_the_fermi_level_per_eV_per_atom_of_its_element": {"Ba 5d": 0.19, "Ca 3d": 0.11, "Pd 4d": 0.2}}, "structure": {"cell": {"a": 5.48, "c": 9.03}, "sites": [["Ba", "1a", 0, 0, 0], ["Ca", "1a", 0, 0, 0.3701], ["Ca", "1b", "1/3", "2/3", 0.4924], ["Ca", "1b", "1/3", "2/3", 0.8581], ["Pd", "1c", "2/3", "1/3", 0.4318], ["Pd", "1c", "2/3", "1/3", 0.9287], ["Pd", "3d", 0.4983, 0.5017, 0.1879], ["Pd", "3d", 0.8346, 0.1654, 0.6759]], "relaxed_in": "r²SCAN", "starting_structure": "a calculated one from the Alexandria database"}, "ground_state": {"method": "r²SCAN", "program": "our DFT code", "energy_above_hull_meV_per_atom": 54, "magnetic_order": "none"}, "notes_on_the_results": {"notes": ["Within 1.5 eV of the Fermi level the density of states, per eV and atom and averaged over about 0.1 eV, is highest (1.54) at the lower end of that range. Within 1.5 eV of the Fermi level it is lowest (0.20) at −0.15 eV."]}, "run_times": {"this_property": ["Our DFT code, r²SCAN single point with density of states, 2 runs (12 atoms, 256 k-points, 1,568-point k-mesh for the density of states): 43 to 58 s each on 16 vCPUs (Intel Xeon).", "Of these, the runs added for the analysis of the shells (methods run: r²SCAN) used 15 vCPU-minutes.", "Of these, the runs added for the analysis of the Fermi level (methods run: r²SCAN) used 11 vCPU-minutes.", "A calculation may also rest on runs that weren't added for it."]}}